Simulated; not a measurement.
{"formula": "Ba3AgNb2O9", "space_group": "C2/m", "property": "orbital make-up of the electronic states", "method": {"name": "r²SCAN, with Löwdin's projections of the states", "program": "our DFT code", "known_error": "In our tests on 61 crystals, our DFT code and VASP agreed within 0.05 eV on a centre and 1 point on a share nine times in ten, but another choice of orbitals often changes a share by 10 to 60% of itself, and typically moves a centre by 0.1 eV, or by 0.3 for an early metal's d and 0.7 for a metal's p."}, "notes": ["Our DFT code projects the states on free atoms' orbitals, made orthogonal by Löwdin's method, and our own script averages over energy, so counts and shares are approximate.", "A shell's centre is the mean energy of the middle 80% of its filled states, over all its element's atoms, and its marks are the means around their 10% and 90% points. Its count includes its share of the bonds, so a formally empty shell has one too.", "What a shell has below the lowest energy that is counted, as in the 2s bands of N, O and F, is left out, so its count can be short.", "Energies are from the valence-band top, and states are counted down to −12 eV, or −17 for Ba 5p. A shell may have gaps between its marks, so its centre is a mean and needn't be a level. Weight in a distant band can pull a mark far out, and the centre too.", "The shares of the highest filled and the lowest empty state are means over any states that are degenerate with them. Those within 0.3 eV can differ, since a flatter band nearby can outweigh that state.", "The rest of the states lies in shells that aren't named, such as most elements' outer s, or in no orbital, as between the atoms. Most metals' empty p shells aren't projected on, so their neighbours' counts and shares take in part of that weight.", "The empty d shell of Ba is projected on for the shares, and not for the counts.", "The d shell of Ba is wide enough to take in part of the neighbours' states, so its weight in the filled states can be too high.", "These states are calculated without spin–orbit coupling, which would split Ba 5p.", "The remaining notes are on the crystal's structure and ground state.", "r²SCAN can choose the wrong magnetic order, or give one to a crystal that really has none."], "caution": "The crystal's structure or ground state is in some doubt; see the notes after the results.", "values": {"filled_shells": {"Ag 4d": {"electrons_per_atom": 9.4, "centre_eV": -3.29, "lower_mark_eV": -5.2, "upper_mark_eV": -0.8}, "Ba 5p": {"electrons_per_atom": 5.9, "centre_eV": -11.33, "lower_mark_eV": -11.6, "upper_mark_eV": -10.2}, "Nb 4d": {"electrons_per_atom": 2.6, "centre_eV": -4.06, "lower_mark_eV": -5.6, "upper_mark_eV": -2.6}, "O 2p": {"electrons_per_atom": 5.1, "centre_eV": -2.64, "lower_mark_eV": -4.8, "upper_mark_eV": -1.0}}, "shares_within_0.3_eV_of_the_valence_band_top_percent": {"O 2p": 57, "Ag 4d": 34, "Nb 4d": 4, "the rest": 6}, "shares_within_0.3_eV_of_the_conduction_band_bottom_percent": {"Ag 4d": 45, "O 2p": 42, "Nb 4d": 5, "the rest": 7}, "shares_of_the_highest_filled_state_percent": {"O 2p": 60, "Ag 4d": 32, "Nb 4d": 2, "the rest": 5}, "shares_of_the_lowest_empty_state_percent": {"Ag 4d": 47, "O 2p": 37, "Nb 4d": 7, "the rest": 8}}, "structure": {"cell": {"a": 10.348, "b": 5.785, "c": 7.293, "beta": 93.5}, "sites": [["Ag", "2a", 0, 0, 0], ["Ba", "2c", 0, 0, 0.5], ["Ba", "4i", 0.3318, 0, 0.1657], ["Nb", "4i", 0.3383, 0, 0.6694], ["O", "2d", 0, 0.5, 0.5], ["O", "4f", 0.25, 0.25, 0.5], ["O", "4i", 0.1952, 0, 0.8164], ["O", "8j", 0.0743, 0.2591, 0.1888]], "relaxed_in": "r²SCAN", "starting_structure": "a calculated one from the Alexandria database"}, "ground_state": {"method": "r²SCAN", "program": "our DFT code", "energy_above_hull_meV_per_atom": 24, "magnetic_order": "antiferromagnetic"}, "notes_on_the_results": {"notes": ["The highest energy at which Ba 5p holds most of the states is −10.86 eV, and the next band begins 4.70 eV above that.", "The remaining notes are on the crystal's structure and ground state.", "The crystal's relaxation began in space group P-3m1 with 15 atoms in the primitive cell, and didn't keep that symmetry.", "Without a U, the gap in r²SCAN of a compound with moments on an open d shell can be several times too narrow."]}, "run_times": {"this_property": ["Our DFT code, r²SCAN single point with density of states, 2 runs (30 atoms, 96 k-points, 490-point k-mesh for the density of states, spin-polarised): 18 to 20 min each on 16 vCPUs (AMD EPYC).", "Of these, the runs added for the analysis of the shells (methods run: r²SCAN) used 5.4 vCPU-hours.", "Of these, the runs added for the analysis of the band edges (methods run: r²SCAN) used 4.7 vCPU-hours.", "A calculation may also rest on runs that weren't added for it."]}}